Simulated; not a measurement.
{"defect": "In in place of Si", "place": "0.3 Å into the amorphous SiO₂ from interface 2, amorphous InGaZnO₄ over amorphous SiO₂", "stack": "amorphous SiO₂ on amorphous InGaZnO₄", "series": ["In on the Si site of amorphous SiO₂ in a stack of amorphous SiO₂ on amorphous InGaZnO₄, by its depth at interface 2, amorphous InGaZnO₄ over amorphous SiO₂"], "model": "The clean cell has 245 atoms and is 11.0 × 11.0 Å in the plane. It repeats 14 Å of amorphous InGaZnO₄ and 12 Å of amorphous SiO₂, with no vacuum. The periodic stack has 14 Å of amorphous InGaZnO₄ and 12 Å of amorphous SiO₂, with two abrupt interfaces and no hydrogen. Both glasses were melted and quenched together, with walls to keep their cations from mixing, on the learned potential NEP89, and then annealed on the learned potential PET-MAD, while a restraint kept the layers from polarising along the normal. This one was chosen from 8 that r²SCAN relaxed, by their energies, gaps, built-in fields and odd coordinations. r²SCAN aged it by keeping whichever of 644 local disturbances lowered it, and relaxed its atoms and its period at a fixed area. The disorder of so small a cell leaves a built-in field of about 0.6 V/nm in the amorphous SiO₂, in r²SCAN. It is one model of many possible local structures.", "method": "Plane-wave PAW DFT in our DFT code, with waves that fade out about a cutoff of 510 eV and end at 561, the one k-point (¼, ¼, ¼) and 0.01 eV of Gaussian smearing. The meta-GGA r²SCAN and the screened hybrid HSE06 each relaxed all the atoms, at a fixed lattice. The learned potential PET-MAD, which knows no charge, relaxed 48 starts near this site and proposed 18 forms. Rough neutral single points, and then the relaxed states' orbitals, suggested which charges could be stable with the Fermi level between about -1.2 and 4.2 eV on HSE06's scale below. No charge past ±4 was tried, nor past ±2 in a cell that differs from the clean one only by an O atom or an added H. r²SCAN relaxed the likeliest forms, and some that were built by rule, with the charge +1, 0 or −1. In each charge that it held, it also relaxed any new form among the lowest two that another learned potential found from those forms and 32 or more distortions. That search had two rounds, whose starts and forms are counted together, repeats included. The second had more and other distortions, and handed up to twice as many forms to r²SCAN. HSE06 relaxed the lowest of them and further starts, with the charge +1, 0 or −1. Each charge's lowest state was then solved again, in every functional, with a free spin and a search for lower electronic states. A charge counts only if it stays at the defect. Its periodic images are removed by this study's own solution of Komsa and Pasquarello's model, with a Gaussian charge and a fitted dipole between layers of calculated permittivity, lined up at the far atoms. As a check, HSE06 relaxed each state again in a cell of twice the area, without that search. A layer's band edges are calculated apart, in the same functional on a k-mesh, and lined up by the potential at its inner atoms. They are the bulk material's, and lack a thin layer's confinement, though a monolayer's are those of the lone sheet. A crystal's have r²SCAN's shift from spin–orbit coupling, which nothing else has, and a glass's lie in the tails of its bands. No energy has vibrations or temperature.", "known_errors": "Against 10 measured levels of dangling bonds at Si and SiC under SiO₂, HSE06 was 0.58 eV off on average (28% of the gap). That failed our check, as it did no better between like cases than predicting no change. On Si its +1/0 levels were on average 0.31 eV too low (28%), and its 0/−1 levels 0.13 eV too high (12%). On SiC those of a C adatom over a second-layer C, which may not be the measured centre, were 2.01 eV too high (62%). Against 46 measured levels of main-group defects in bulk crystals, placed in the middle of such stacks' channels, HSE06 gave a value for 43, and was 0.13 eV off on average (7% of the gap). That missed our marks, but beat predicting no change between like cases. Against 24 measured levels of transition metals placed likewise, HSE06 was 0.18 eV off on average (13% of the gap). That passed our check. Against 9 measured levels in insulators, which are less surely assigned, HSE06 gave a value for 7, and was 0.54 eV off on average (8% of the insulator's calculated gap), mostly too low. That missed our marks, but beat predicting no change between like cases. Against 36 measured valence offsets at insulators, HSE06 was 0.73 eV off on average (36% of their size), mostly too low. That missed our marks, but beat predicting no change between like cases. HSE06's isotropic hyperfine couplings were a median of 22% from 9 measured ones. That missed our marks, but beat predicting no change between like cases. This stack's HSE06 barrier for holes from amorphous InGaZnO₄ into amorphous SiO₂, as a mean over its interfaces, is 0.81 eV (51%) under one laboratory's measurement. A 4×4 k-mesh moved r²SCAN's formation energies of seven defects by up to 0.03 eV (about 1%) in a stack on Si that is 12 Å wide, and a Si vacancy's by 0.18 eV (about 5%) in one of 11 Å. The search for forms had one round unless the method says two, and it can miss a lower one, above all in a glass. After one round, a harder search put some charge over 0.1 eV lower in r²SCAN in 18 of 70 random defects, by 0.55 eV on average (19% of those formation energies) and up to 1.3. After two, a third round did so in 8 of 50 others, by 0.47 eV on average (23% of those formation energies) and up to 1.0. A state with fewer than two unpaired electrons had our DFT code's light search for lower electronic states, and its standard one lowered none of 180 such states. In 139 defects, VASP's r²SCAN levels on the same structures differed by 0.02 eV on average (0.8% of the first layer's HSE06 gap).", "notes": ["In HSE06's charge +1 the stack's own anions have bonded to each other (O90–O217), which takes two holes. A level that makes such a bond may be the stack's own, and the search reaches it beside only some defects.", "The defect may have further levels in its own layer's wider gap, since a charge whose orbital lies in the bands of amorphous InGaZnO₄ can't be kept on it here."], "conventions": "Edges, levels and orbitals count from each functional's own valence edge of amorphous InGaZnO₄, where that layer comes nearest to the defect. A formation energy has the Fermi level there, and exchanges atoms with tetragonal In and Si. A solid element has its r²SCAN structure, a dense k-mesh, and no spin unless it's Cr, Mn, Fe, Co or Ni. A hybrid's energy for a metal is a doubtful zero, as the program often warned there of an unstable state, and its search lowered Co and Ni by 0.1 to 0.3 eV an atom. Atoms keep their numbers in the clean stack. The near atoms' places count from the defect's centre, with z across the layers. Each is at its periodic image nearest that, so a bond may cross the cell's edge. An IAO charge is an atom's charge in our DFT code's intrinsic atomic orbitals. A distortion includes any shift of whole layers against each other, which so small a cell can exaggerate.", "the_site_in_the_clean_stack_in_HSE06": {"atoms": [{"atom": "Si155", "bonds_angstrom": ["O 1.615", "O 1.620", "O 1.642", "O 1.654"], "bond_angles_degrees": [96.2, 105.1, 109.6, 111.1, 116.7, 117.8], "iao_charge": 1.76}]}, "band_edges_eV": {"HSE06": {"amorphous InGaZnO₄": {"valence": 0.0, "conduction": 2.62}, "amorphous SiO₂": {"valence": -1.14, "conduction": 6.33}}, "HISS": {"amorphous InGaZnO₄": {"valence": 0.0, "conduction": 3.55}, "amorphous SiO₂": {"valence": -1.3, "conduction": 7.24}}, "TASK": {"amorphous InGaZnO₄": {"valence": 0.0, "conduction": 2.47}, "amorphous SiO₂": {"valence": -1.36, "conduction": 7.14}}, "r²SCAN": {"amorphous InGaZnO₄": {"valence": 0.0, "conduction": 1.51}, "amorphous SiO₂": {"valence": -1.15, "conduction": 5.21}}}, "lowest held charges as the Fermi level rises through the gap of amorphous InGaZnO₄": {"HSE06": ["+1", "0", "−1"], "HISS": ["+1", "0", "−1"], "TASK": ["−1"], "r²SCAN": ["0", "−1"]}, "charge_transition_levels": [{"charges": "+1/0", "eV": {"HSE06": 0.45, "HISS": 0.89, "TASK": -0.95}, "against amorphous InGaZnO₄": {"in the gap": ["HSE06", "HISS"], "under the valence edge": ["TASK"]}, "in_HSE06": {"both_charges_can_be_the_lowest": true, "mass_weighted_distortion_angstrom_root_u": 8.6, "note": "The two charges differ in their bonds, so the distortion and any relaxation energy include that rebonding, which may have a barrier.", "from the edges of amorphous InGaZnO₄, eV": {"over_valence": 0.45, "under_conduction": 2.18}, "from the edges of amorphous SiO₂, eV": {"over_valence": 1.59, "under_conduction": 5.88}, "eV in a cell of twice the area": 0.48}}, {"charges": "0/−1", "eV": {"HSE06": 0.84, "HISS": 1.33, "TASK": -0.13, "r²SCAN": 0.1}, "against amorphous InGaZnO₄": {"in the gap": ["HSE06", "HISS", "r²SCAN"], "under the valence edge": ["TASK"]}, "in_HSE06": {"both_charges_can_be_the_lowest": true, "mass_weighted_distortion_angstrom_root_u": 4.7, "from the edges of amorphous InGaZnO₄, eV": {"over_valence": 0.84, "under_conduction": 1.79}, "from the edges of amorphous SiO₂, eV": {"over_valence": 1.97, "under_conduction": 5.5}, "at the fixed atoms of charge 0": {"vertical_level_eV": 2.31, "relaxation_energy_eV": 1.48}, "at the fixed atoms of charge −1": {"vertical_level_eV": 0.05}, "eV in a cell of twice the area": 0.92}}], "U = E(q+1) + E(q−1) − 2E(q), in eV, by q": {"0": {"HSE06": 0.39, "HISS": 0.45, "TASK": 0.82}}, "charge_states": [{"charge": "+1", "formation_energy_eV": {"HSE06": 6.0, "HISS": 5.64}, "in_HSE06": {"net_spin_moment_mu_B": 0, "atoms": [{"atom": "In246", "bonds_angstrom": {"O132": 1.935, "O228": 1.995, "O87": 2.061, "O90": 2.179}, "bond_angles_degrees": [78.3, 99.7, 99.8, 105.7, 135.3, 146.3], "iao_charge": 1.31}, {"atom": "Ga17", "bonds_angstrom": {"O189": 1.82, "O108": 1.822, "O140": 1.833, "O114": 1.929}, "bond_angles_degrees": [92.0, 94.5, 108.7, 117.0, 118.0, 118.5], "iao_charge": 1.08, "iao_charge_in_the_clean_stack": 1.08}, {"atom": "O181", "bonds_angstrom": {"Zn57": 1.877, "Ga2": 1.895, "Zn55": 1.907}, "bond_angles_degrees": [112.5, 117.0, 130.2], "iao_charge": -1.12, "iao_charge_in_the_clean_stack": -1.08}, {"atom": "In39", "bonds_angstrom": {"O228": 2.045, "O92": 2.06, "O117": 2.064, "O180": 2.083}, "bond_angles_degrees": [78.8, 95.2, 112.6, 114.4, 124.3, 126.3], "iao_charge": 1.24, "iao_charge_in_the_clean_stack": 1.26}, {"atom": "O90", "bonds_angstrom": {"O217": 1.446, "In246": 2.179}, "bond_angles_degrees": [119.3], "iao_charge": -0.47, "iao_charge_in_the_clean_stack": -0.99}, {"atom": "Zn59", "bonds_angstrom": {"O119": 1.948, "O95": 1.955, "O117": 2.024, "O222": 2.094}, "bond_angles_degrees": [86.7, 93.6, 106.6, 118.7, 119.0, 129.1], "iao_charge": 1.52, "iao_charge_in_the_clean_stack": 1.54}], "new_bonds_angstrom": {"O87–In246": 2.06, "O90–O217": 1.45, "O90–In246": 2.18, "O132–In246": 1.93, "O228–In246": 1.99}, "broken_bonds_angstrom": {"Ga17–O181": 2.5, "In39–O90": 2.54, "Zn59–O90": 3.15}, "largest_move_of_a_host_atom_angstrom": {"within 5 Å": 1.12, "beyond": 0.53}, "included_correction_for_periodic_images_eV": 0.11, "near_atoms_angstrom": {"In246": [0.18, -0.03, -0.21], "O228": [0.82, 1.68, 0.58], "O90": [-1.67, 1.12, -0.11], "O87": [1.14, -1.37, 1.03], "O132": [0.03, -1.12, -1.8], "O217": [-2.74, 0.83, -1.03], "Ga8": [0.51, -3.06, 1.06], "O138": [3.21, 0.24, -0.7], "In39": [-0.6, 2.99, 1.25], "O133": [-0.06, -0.28, 3.4], "Zn43": [3.16, -1.07, 0.75], "In21": [2.67, 2.26, -0.2], "Si163": [0.43, -1.01, -3.35], "O118": [-2.89, -1.99, -0.92], "Si152": [-3.63, -0.64, -0.44], "Zn44": [1.79, -0.75, 3.19], "O222": [-3.54, -0.44, 1.14], "O103": [-0.96, -3.67, 0.07], "O117": [-1.66, 2.26, 2.87], "Zn59": [-3.21, 0.99, 2.63], "O180": [-1.65, 4.37, 0.1], "O119": [-2.9, -0.51, 3.84], "O92": [0.66, 4.62, 1.33], "O95": [-5.02, 1.72, 2.49], "Zn57": [-2.35, 3.92, 4.15], "O181": [-3.55, 2.85, 5.11], "Zn55": [-5.29, 2.83, 4.33], "Ga2": [-2.85, 1.87, 6.57], "O140": [-3.41, -5.11, 6.02], "O108": [-3.03, 3.29, 7.7], "O189": [5.21, 3.88, 6.35], "Ga17": [-4.16, 4.48, 6.91], "O114": [-4.41, -5.47, 8.51]}}, "change of HSE06's formation energy in a cell of twice the area, eV": -0.06}, {"charge": "0", "formation_energy_eV": {"HSE06": 6.45, "HISS": 6.52, "r²SCAN": 6.1}, "in_HSE06": {"net_spin_moment_mu_B": 1, "atoms": [{"atom": "In246", "bonds_angstrom": {"O132": 1.943, "O228": 2.004, "O87": 2.065, "O90": 2.138}, "bond_angles_degrees": [79.9, 98.9, 102.2, 121.8, 124.4, 129.7], "iao_charge": 1.31}, {"atom": "O90", "bonds_angstrom": {"Zn59": 2.084, "In246": 2.138, "In39": 2.305}, "bond_angles_degrees": [96.0, 104.6, 143.5], "iao_charge": -0.57, "iao_charge_in_the_clean_stack": -0.99}], "new_bonds_angstrom": {"O87–In246": 2.06, "O90–In246": 2.14, "O132–In246": 1.94, "O228–In246": 2.0}, "largest_move_of_a_host_atom_angstrom": {"within 5 Å": 0.7, "beyond": 0.4}, "hirshfeld_spins": {"O90": 0.79}, "hyperfine_couplings_MHz": [{"atom": "O90", "isotope": "O-17", "isotropic": -57.2, "principal_values": [-315.7, 70.5, 73.5]}, {"atom": "In246", "isotope": "In-115", "isotropic": -127.5, "principal_values": [-136.5, -124.0, -122.0]}, {"atom": "O217", "isotope": "O-17", "isotropic": -47.8, "principal_values": [-82.7, -30.5, -30.3]}, {"atom": "O117", "isotope": "O-17", "isotropic": -10.5, "principal_values": [-30.9, -0.4, -0.1]}], "localised_orbitals": [{"eV": 1.86, "spin": "down", "filling": 0.0, "share_on_the_near_atoms": 0.87, "largest_shares": {"O90": 0.71}}], "included_correction_for_periodic_images_eV": 0.0, "near_atoms_angstrom": {"In246": [0.0, 0.0, 0.0], "O132": [-0.05, -0.91, -1.72], "O228": [0.87, 1.73, 0.51], "O87": [1.12, -1.38, 1.05], "O90": [-1.66, 1.01, 0.88], "O217": [-2.84, 0.65, -1.14], "O138": [3.18, 0.17, -0.76], "Ga8": [0.5, -3.07, 1.05], "In39": [-0.54, 2.97, 1.34], "Zn43": [3.13, -1.06, 0.71], "Si163": [0.28, -0.91, -3.27], "O133": [-0.01, -0.25, 3.41], "In21": [2.72, 2.21, -0.27], "O118": [-2.94, -2.11, -0.94], "Zn44": [1.83, -0.76, 3.18], "Si152": [-3.69, -0.69, -0.58], "O103": [-1.01, -3.71, 0.13], "Zn59": [-3.11, 0.88, 2.38]}}, "change of HSE06's formation energy in a cell of twice the area, eV": -0.02, "higher_forms_without_the_electronic_search": {"HSE06": [{"eV_higher": 0.16, "net_spin_moment_mu_B": 1, "new_bonds_angstrom": {"Zn44–O87": 2.2, "O87–In246": 2.11, "O90–In246": 2.05, "O132–In246": 1.94, "O228–In246": 2.02}, "broken_bonds_angstrom": {"In39–O90": 3.41}}], "r²SCAN": [{"eV_higher": 0.17, "net_spin_moment_mu_B": 1, "new_bonds_angstrom": {"Zn44–O87": 2.18, "O87–In246": 2.13, "O90–In246": 2.05, "O132–In246": 1.95, "O228–In246": 2.04}, "broken_bonds_angstrom": {"In39–O90": 3.53, "Zn44–O89": 3.04}}]}}, {"charge": "−1", "formation_energy_eV": {"HSE06": 7.29, "HISS": 7.86, "r²SCAN": 6.2}, "in_HSE06": {"net_spin_moment_mu_B": 0, "atoms": [{"atom": "In246", "bonds_angstrom": {"O132": 1.966, "O90": 2.014, "O228": 2.031, "O87": 2.112}, "bond_angles_degrees": [82.4, 93.9, 97.2, 120.4, 125.7, 133.0], "iao_charge": 1.28}], "new_bonds_angstrom": {"Zn44–O87": 2.29, "O87–In246": 2.11, "O90–In246": 2.01, "O132–In246": 1.97, "O228–In246": 2.03}, "largest_move_of_a_host_atom_angstrom": {"within 5 Å": 0.63, "beyond": 0.35}, "included_correction_for_periodic_images_eV": 0.04, "near_atoms_angstrom": {"In246": [-0.16, 0.03, 0.09], "O132": [0.03, -0.83, -1.67], "O228": [0.93, 1.68, 0.55], "O87": [1.07, -1.38, 1.07], "O90": [-1.64, 1.1, 0.95], "In39": [-0.58, 2.86, 1.35], "O217": [-2.92, 0.53, -1.31], "O138": [3.16, 0.13, -0.82], "Ga8": [0.48, -3.08, 1.05], "Zn43": [3.05, -1.07, 0.66], "Si163": [0.29, -0.89, -3.22], "In21": [2.73, 2.14, -0.22], "O133": [0.04, -0.23, 3.5], "Zn44": [1.84, -0.75, 3.14], "O118": [-2.97, -2.19, -0.97], "Si152": [-3.72, -0.75, -0.64], "O103": [-1.06, -3.74, 0.19]}}, "change of HSE06's formation energy in a cell of twice the area, eV": 0.06}], "to_add_to_HSE06's_formation_energies_eV": {"with Si from amorphous SiO₂ that is in equilibrium with the element O": -8.58}, "charges_tried_and_not_held": {"r²SCAN": {"+1": "a hole lay in the stack's own filled states, wholly or in part"}}, "agreement_of_the_functionals": {"formation_energies_of_one_sign": "3 of 3"}, "run_times": ["r²SCAN relaxation in our DFT code, 16 runs (245 atoms): 102 to 579 s each on 16 vCPUs (AMD EPYC, Intel Xeon).", "search of the defect's forms with the learned potential PET-MAD, 2 runs (245 atoms): 189 to 244 s each on 16 vCPUs (AMD EPYC).", "r²SCAN single point with a search for lower states in our DFT code, 3 runs (245 atoms): 126 to 288 s each on 16 vCPUs (AMD EPYC).", "r²SCAN rough single points on the proposed forms in our DFT code, 4 runs (245 atoms): 29 to 182 s each on 16 vCPUs (AMD EPYC, Intel Xeon).", "relaxations with a learned potential, and not DFT, 4 runs (245 atoms): 7 to 17 s each on one shared H100.", "HSE06 relaxation in our DFT code (245 atoms): 22 s on one H200.", "HSE06 single point with a search for lower states in our DFT code (245 atoms): 39 s on one H200.", "HSE06 relaxation in our DFT code, 2 runs (245 atoms): 661 to 1,371 s each on 32 vCPUs (Intel Xeon).", "HSE06 relaxation in our DFT code, 2 runs (245 atoms): 343 to 2,314 s each on 16 vCPUs (AMD EPYC, Intel Xeon 6975P-C).", "HSE06 single point with a search for lower states in our DFT code, 5 runs (245 atoms): 737 to 2,648 s each on 32 vCPUs (AMD EPYC, Intel Xeon).", "HISS single point with a search for lower states in our DFT code, 3 runs (245 atoms): 862 to 1,950 s each on 32 vCPUs (AMD EPYC, Intel Xeon).", "HISS single point with a search for lower states in our DFT code (245 atoms): 61 s on one H200.", "TASK single point with a search for lower states in our DFT code, 4 runs (245 atoms): 119 to 287 s each on 16 vCPUs (AMD EPYC, Intel Xeon).", "HSE06 relaxation in our DFT code, 4 runs (490 atoms): 27 to 104 s each on one H100."]}